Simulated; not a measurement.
{"formula": "C21H15FO", "space_group": "C2", "property": "electric field gradients and quadrupole couplings", "method": {"name": "r²SCAN+rVV10", "program": "dft", "known_error": "In our tests on 74 crystals, 83 quadrupole couplings of various elements lay typically 10% from the measured ones, and within 25% four times in five, though small ones can be far off."}, "notes": ["The gradients are for atoms at rest. Vzz is the tensor's principal value of largest size. A coupling is the size of eQVzz/h, for the isotope's tabulated quadrupole moment Q (Stone, IAEA, INDC(NDS)-0833, 2021). A site's number counts its element's sites in the structure's order.", "Our tests had no ²H. Where water or a CH₃, NH₃ or NH₄ group turns, a measured coupling is an average, and can be far smaller.", "The remaining notes are on the crystal's structure and ground state.", "In a crystal of molecules, the gap in r²SCAN+rVV10 was typically 35 to 45% narrower than by G₀W₀ in our tests."], "caution": "Some of these results are doubtful; see the notes after them.", "values": {"sites": {"C1": {"Vzz_1e21_V_per_m2": 2.2, "asymmetry": 0.19}, "C2": {"Vzz_1e21_V_per_m2": 3.04, "asymmetry": 0.13}, "C3": {"Vzz_1e21_V_per_m2": 3.03, "asymmetry": 0.07}, "C4": {"Vzz_1e21_V_per_m2": 2.71, "asymmetry": 0.09}, "C5": {"Vzz_1e21_V_per_m2": -4.37, "asymmetry": 0.9}, "C6": {"Vzz_1e21_V_per_m2": 2.85, "asymmetry": 0.19}, "C7": {"Vzz_1e21_V_per_m2": 2.84, "asymmetry": 0.15}, "C8": {"Vzz_1e21_V_per_m2": 2.45, "asymmetry": 0.46}, "C9": {"Vzz_1e21_V_per_m2": 2.82, "asymmetry": 0.18}, "C10": {"Vzz_1e21_V_per_m2": 2.51, "asymmetry": 0.43}, "C11": {"Vzz_1e21_V_per_m2": 2.38, "asymmetry": 0.26}, "C12": {"Vzz_1e21_V_per_m2": 2.28, "asymmetry": 0.46}, "C13": {"Vzz_1e21_V_per_m2": 2.79, "asymmetry": 0.29}, "C14": {"Vzz_1e21_V_per_m2": 2.02, "asymmetry": 0.53}, "C15": {"Vzz_1e21_V_per_m2": 3.35, "asymmetry": 0.26}, "C16": {"Vzz_1e21_V_per_m2": 2.97, "asymmetry": 0.13}, "C17": {"Vzz_1e21_V_per_m2": 2.92, "asymmetry": 0.19}, "C18": {"Vzz_1e21_V_per_m2": 2.55, "asymmetry": 0.43}, "C19": {"Vzz_1e21_V_per_m2": 3.17, "asymmetry": 0.03}, "C20": {"Vzz_1e21_V_per_m2": 2.84, "asymmetry": 0.18}, "C21": {"Vzz_1e21_V_per_m2": 2.92, "asymmetry": 0.15}, "H1": {"Vzz_1e21_V_per_m2": 2.91, "asymmetry": 0.06, "isotope": "2H", "quadrupole_coupling_size_MHz": 0.201, "highest_NQR_line_MHz": 0.154}, "H2": {"Vzz_1e21_V_per_m2": 2.89, "asymmetry": 0.06, "isotope": "2H", "quadrupole_coupling_size_MHz": 0.2, "highest_NQR_line_MHz": 0.153}, "H3": {"Vzz_1e21_V_per_m2": 2.85, "asymmetry": 0.06, "isotope": "2H", "quadrupole_coupling_size_MHz": 0.197, "highest_NQR_line_MHz": 0.151}, "H4": {"Vzz_1e21_V_per_m2": 2.88, "asymmetry": 0.06, "isotope": "2H", "quadrupole_coupling_size_MHz": 0.199, "highest_NQR_line_MHz": 0.152}, "H5": {"Vzz_1e21_V_per_m2": 2.88, "asymmetry": 0.05, "isotope": "2H", "quadrupole_coupling_size_MHz": 0.199, "highest_NQR_line_MHz": 0.152}, "H6": {"Vzz_1e21_V_per_m2": 2.84, "asymmetry": 0.06, "isotope": "2H", "quadrupole_coupling_size_MHz": 0.196, "highest_NQR_line_MHz": 0.15}, "H7": {"Vzz_1e21_V_per_m2": 2.89, "asymmetry": 0.06, "isotope": "2H", "quadrupole_coupling_size_MHz": 0.2, "highest_NQR_line_MHz": 0.153}, "H8": {"Vzz_1e21_V_per_m2": 2.83, "asymmetry": 0.06, "isotope": "2H", "quadrupole_coupling_size_MHz": 0.196, "highest_NQR_line_MHz": 0.15}, "H9": {"Vzz_1e21_V_per_m2": 2.88, "asymmetry": 0.06, "isotope": "2H", "quadrupole_coupling_size_MHz": 0.199, "highest_NQR_line_MHz": 0.153}, "H10": {"Vzz_1e21_V_per_m2": 2.89, "asymmetry": 0.06, "isotope": "2H", "quadrupole_coupling_size_MHz": 0.2, "highest_NQR_line_MHz": 0.153}, "H11": {"Vzz_1e21_V_per_m2": 2.55, "asymmetry": 0.07, "isotope": "2H", "quadrupole_coupling_size_MHz": 0.176, "highest_NQR_line_MHz": 0.135}, "H12": {"Vzz_1e21_V_per_m2": 2.88, "asymmetry": 0.06, "isotope": "2H", "quadrupole_coupling_size_MHz": 0.199, "highest_NQR_line_MHz": 0.152}, "H13": {"Vzz_1e21_V_per_m2": 2.85, "asymmetry": 0.06, "isotope": "2H", "quadrupole_coupling_size_MHz": 0.197, "highest_NQR_line_MHz": 0.151}, "H14": {"Vzz_1e21_V_per_m2": 2.84, "asymmetry": 0.08, "isotope": "2H", "quadrupole_coupling_size_MHz": 0.196, "highest_NQR_line_MHz": 0.151}, "H15": {"Vzz_1e21_V_per_m2": 3.55, "asymmetry": 0.17, "isotope": "2H", "quadrupole_coupling_size_MHz": 0.245, "highest_NQR_line_MHz": 0.195}, "O": {"Vzz_1e21_V_per_m2": -17.1, "asymmetry": 0.88, "Vzz_axis": "at 88° to the line to its nearest atom, an H", "isotope": "17O", "quadrupole_coupling_size_MHz": 10.6, "highest_NQR_line_MHz": 2.85}, "F": {"Vzz_1e21_V_per_m2": 27.2, "asymmetry": 0.18}}}, "structure": {"cell": {"a": 27.5, "b": 5.202, "c": 10.883, "beta": 109.72}, "sites": [["C", "4c", 0.0427, -0.0208, 0.2211], ["C", "4c", 0.0505, 0.3936, 0.6639], ["C", "4c", 0.0505, 0.4843, 0.784], ["C", "4c", 0.0569, 0.8938, 0.35], ["C", "4c", 0.0766, 0.1302, 0.1834], ["C", "4c", 0.0789, 0.7033, 0.8376], ["C", "4c", 0.0781, 0.5223, 0.5969], ["C", "4c", 0.1055, 0.9585, 0.4365], ["C", "4c", 0.1067, 0.8316, 0.7714], ["C", "4c", 0.1065, 0.744, 0.6494], ["C", "4c", 0.1245, 0.2067, 0.2683], ["C", "4c", 0.1324, 0.8913, 0.5744], ["C", "4c", 0.1379, 0.1176, 0.3946], ["C", "4c", 0.1806, 1, 0.6153], ["C", "4c", 0.1862, 0.1704, 0.5072], ["C", "4c", 0.1875, 0.4095, 0.0406], ["C", "4c", 0.1927, 0.6249, 0.1196], ["C", "4c", 0.2241, 0.9709, 0.7361], ["C", "4c", 0.2264, 0.2253, 0.0729], ["C", "4c", 0.2301, 0.7547, 0.8172], ["C", "4c", 0.2361, 0.6549, 0.23], ["H", "4c", 0.0056, 0.9297, 0.1502], ["H", "4c", 0.0285, 0.3855, 0.8355], ["H", "4c", 0.03, 0.777, 0.3794], ["H", "4c", 0.0289, 0.2215, 0.6224], ["H", "4c", 0.0792, 0.7745, 0.9316], ["H", "4c", 0.078, 0.4495, 0.5034], ["H", "4c", 0.1283, 1.0038, 0.8124], ["H", "4c", 0.1498, 0.3275, 0.2355], ["H", "4c", 0.1534, 0.3857, 0.955], ["H", "4c", 0.1629, 0.7714, 0.0961], ["H", "4c", 0.1859, 0.3729, 0.5369], ["H", "4c", 0.2007, 0.6063, 0.7929], ["H", "4c", 0.2229, 0.0568, 0.0122], ["H", "4c", 0.2389, 0.8245, 0.2896], ["H", "4c", 0.2497, 0.2904, 0.4861], ["O", "4c", 0.232, 0.1251, 0.4773], ["F", "4c", 0.0623, 0.2081, 0.0574]], "relaxed_in": "r²SCAN+rVV10", "starting_structure": "a measured one from the Crystallography Open Database"}, "ground_state": {"method": "r²SCAN+rVV10", "program": "dft", "energy_above_hull_meV_per_atom": 203, "magnetic_order": "none"}, "notes_on_the_results": {"notes": ["By Löwdin's projections, O's p orbital along the axis of Vzz holds 1.92 electrons, and the two across it 1.49 each on average. These counts move charge from anions to cations, so they compare only between sites with like neighbours, and to about 0.03 electron. In our tests such counts followed large changes of a gradient, but not always those of about 10%.", "Where the asymmetry is near 1, Vzz's sign and axis say little.", "The remaining notes are on the crystal's structure and ground state.", "Its volume ends 6% smaller than in the measured structure from which it began. The calculation leaves out thermal and zero-point expansion."]}, "run_times": {"this_property": ["r²SCAN+rVV10 single point with electric field gradients (76 atoms, 60 k-points): 60 s on 16 vCPUs (Intel Xeon).", "r²SCAN+rVV10 single point (76 atoms, 60 k-points): 41 s on 16 vCPUs (AMD EPYC).", "Together these used 27 vCPU-minutes."]}}